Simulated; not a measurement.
{"material": "amorphous La₃₆Ti₃₅Al₂₉ oxide", "family": "amorphous high-κ oxides", "design": {"base": "Al", "second": "Ti", "second_percent": 35, "third": "La", "third_percent": 36, "fourth": null, "fourth_percent": 0, "nitrogen": 0}, "nominal_atomic_percent": {"Al": 10.84, "La": 13.46, "O": 62.62, "Ti": 13.08}, "method": "One cell of this glass, which learned potentials quenched from the melt and DFT then relaxed. One cell's values scatter about the glass's. Springs kept the hot anions from pairing. So fast a quench leaves more disorder than a real glass has, and the composition may really crystallise or unmix. VASP then calculated the cells in r²SCAN+rVV10 at one k-point, without spin. A cell counts as relaxed if no force is over 0.15 eV/Å. A learned potential proposes how the ions follow a strain or a field, and directions in which it slides are pinned. That can leave one cell's modulus a fifth too high. The moduli are Voigt's averages, an upper bound. Neighbours are counted within 1.32 times the cation's usual distance to its three nearest anions, and their means are over the cations. The mean bond length averages each kind of bond's median. The formation energy is from the elements' crystals and molecules, whose runs had their own cutoff and k-meshes, with no correction. The electrons' responses are plain r²SCAN's. The spectrum is of independent electrons on a finer mesh, with the empty bands raised by HSE06's shift. Tauc's line is fitted where α is 30,000 to 200,000 per cm, and no gap is given where it ends well below the cells' lowest transitions. The index is at 633 nm, from ε∞ in a finite field, with that spectrum's dispersion.", "check_against_measurements": {"summary": "Against measurements on dense films and bulk glasses of oxides and oxynitrides, this method's mean error, and its root-mean-square error in a change, were: density 1% low and 5% (45 cases); Young's modulus 18% low and 21% (29 cases); index 1% high and 3% (34 cases); dielectric constant κ 3% low and 37% (76 cases); Tauc gap 13% low and 23% (31 cases, and 1 with no value). Over amorphous materials of all sorts, they were 1% high and 2% for 50 bond lengths, and 1% high and 13% for 53 coordination numbers. No formation energy or thermal conductivity was compared.", "properties": {"density": {"bar": "met", "least_change_taken_as_resolved": "12%"}, "Young's modulus": {"bar": "missed, with an error in a change of 21% (23% among films), against a bar of 11% and 64% for predicting no change", "least_change_taken_as_resolved": "26%"}, "refractive index": {"bar": "missed, with an error in a change of 4.1% among films, against a bar of 3.5% and 19% for predicting no change", "least_change_taken_as_resolved": "7%"}, "dielectric constant κ": {"bar": "missed, with an error in a change of 37% (45% among films), against a bar of 15% and 90% for predicting no change", "least_change_taken_as_resolved": "57%"}, "Tauc gap": {"bar": "missed, with an error in a change of 23%, against a bar of 9% and 39% for predicting no change", "least_change_taken_as_resolved": "26%"}, "mean bond length": {"bar": "missed, with an error in a change of 2.7% among films, against a bar of 2% and 22% for predicting no change", "least_change_taken_as_resolved": "4%"}, "mean coordination number": {"bar": "missed, with an error in a change of 13% (15% among films), against a bar of 10% and 69% for predicting no change", "least_change_taken_as_resolved": "17%"}}}, "known_limit": "In the comparison with measurements, five of nine films with much La or Zr had a calculated κ of 1.6 to 1.8 times the measured one, though two of LaLuO₃ had a third too little. So a rise in κ that comes from adding either may not be real.", "atoms_in_the_cell": {"Al": 10, "La": 14, "O": 62, "Ti": 13}, "density_g_per_cm3": 4.841, "youngs_modulus_gpa": 81.532, "mean_coordination": 5.784, "mean_bond_length_angstrom": 2.182, "formation_energy_ev_per_atom": -3.507, "bulk_modulus_gpa": 92.344, "shear_modulus_gpa": 30.133, "failures": [], "structure_from_the_learned_potential": {"cubic_cell_side_angstrom": 10.967, "positions_angstrom": {"Al": [[3.627, 4.743, 5.484], [6.571, 4.07, 9.216], [6.448, 5.963, 5.379], [9.261, 4.279, 10.96], [8.048, 1.608, 10.473], [10.215, 0.867, 4.917], [6.17, 8.836, 6.103], [3.036, 7.429, 4.27], [6.23, 7.981, 3.214], [3.4, 9.625, 6.6]], "La": [[2.002, 10.23, 3.14], [7.137, 9.53, 0.007], [4.55, 2.229, 0.348], [10.909, 7.023, 1.981], [6.914, 0.679, 3.578], [3.784, 6.847, 1.188], [9.47, 0.505, 7.95], [8.55, 6.473, 8.055], [9.006, 8.46, 4.828], [0.753, 8.557, 7.416], [5.553, 1.251, 7.771], [4.737, 6.904, 8.474], [0.177, 4.995, 5.56], [0.436, 2.182, 0.811]], "O": [[7.289, 6.862, 4.087], [1.318, 4.569, 8.047], [6.351, 9.38, 4.417], [9.49, 2.545, 9.874], [7.964, 9.456, 2.454], [9.316, 3.318, 1.522], [3.962, 4.346, 2.312], [10.65, 9.18, 3.247], [7.552, 3.408, 3.841], [9.862, 5.427, 3.646], [5.497, 2.221, 2.587], [5.468, 7.221, 6.139], [2.763, 8.959, 5.092], [5.256, 4.74, 4.774], [3.606, 0.493, 9.527], [8.949, 5.773, 1.118], [2.473, 5.982, 5.089], [7.505, 7.5, 9.979], [0.478, 2.005, 7.608], [7.476, 0.424, 9.228], [6.609, 1.692, 5.685], [3.575, 0.599, 4.938], [4.724, 8.513, 10.299], [5.55, 5.588, 10.683], [10.389, 7.047, 6.109], [2.157, 2.723, 9.841], [7.819, 5.002, 5.936], [5.267, 10.961, 0.478], [3.886, 4.872, 7.168], [4.573, 7.356, 3.409], [10.098, 10.405, 5.974], [6.442, 5.488, 8.093], [10.949, 4.47, 10.367], [0.552, 0.667, 9.785], [9.791, 4.319, 7.492], [1.881, 9.318, 10.153], [2.582, 1.777, 1.948], [5.099, 9.951, 6.939], [9.979, 8.879, 0.638], [2.708, 3.302, 4.931], [3.142, 2.23, 7.423], [2.971, 8.268, 7.643], [6.759, 4.913, 1.989], [8.031, 4.916, 9.929], [7.758, 8.582, 6.802], [1.099, 3.967, 2.501], [9.308, 0.613, 3.446], [9.359, 2.173, 5.783], [6.763, 2.756, 10.633], [2.16, 10.864, 7.12], [4.858, 3.294, 9.124], [0.413, 10.892, 1.317], [1.973, 7.568, 2.889], [7.274, 2.931, 7.829], [0.097, 6.915, 8.934], [3.079, 5.499, 9.641], [6.332, 7.621, 1.454], [3.321, 9.403, 1.473], [1.508, 6.584, 0.41], [8.625, 0.48, 0.736], [0.944, 1.18, 4.603], [10.226, 9.576, 8.951]], "Ti": [[2.373, 1.455, 5.79], [2.049, 1.141, 8.762], [1.185, 5.821, 9.781], [10.866, 3.456, 8.563], [8.59, 4.554, 2.691], [7.082, 6.253, 0.313], [7.806, 3.133, 6.064], [0.255, 9.87, 10.521], [3.194, 3.941, 8.541], [5.783, 3.918, 3.102], [9.598, 10.229, 2.041], [2.595, 3.281, 2.984], [3.769, 9.912, 10.794]]}}, "structure_relaxed_by_dft": {"cubic_cell_side_angstrom": 10.951, "positions_angstrom": {"Al": [[3.614, 4.74, 5.479], [6.559, 4.067, 9.208], [6.437, 5.947, 5.368], [9.251, 4.263, 10.948], [8.022, 1.605, 10.471], [10.201, 0.87, 4.91], [6.159, 8.825, 6.099], [3.039, 7.427, 4.259], [6.242, 7.979, 3.193], [3.395, 9.616, 6.595]], "La": [[1.991, 10.212, 3.13], [7.136, 9.509, 0.003], [4.53, 2.23, 0.341], [10.899, 7.014, 1.974], [6.889, 0.66, 3.544], [3.785, 6.844, 1.179], [9.443, 0.517, 7.938], [8.54, 6.47, 8.042], [8.995, 8.45, 4.817], [0.744, 8.563, 7.395], [5.543, 1.259, 7.752], [4.728, 6.887, 8.46], [0.181, 4.974, 5.549], [0.445, 2.191, 0.811]], "O": [[7.277, 6.838, 4.068], [1.319, 4.551, 8.049], [6.343, 9.365, 4.418], [9.463, 2.547, 9.877], [7.93, 9.426, 2.451], [9.303, 3.315, 1.531], [3.951, 4.335, 2.287], [10.624, 9.157, 3.239], [7.525, 3.409, 3.842], [9.856, 5.426, 3.635], [5.469, 2.205, 2.59], [5.456, 7.209, 6.125], [2.752, 8.954, 5.087], [5.24, 4.725, 4.768], [3.618, 0.487, 9.499], [8.931, 5.763, 1.116], [2.467, 5.977, 5.068], [7.464, 7.482, 9.945], [0.481, 2.005, 7.614], [7.457, 0.423, 9.217], [6.651, 1.644, 5.682], [3.593, 0.603, 4.953], [4.725, 8.498, 10.272], [5.548, 5.544, 10.656], [10.389, 7.035, 6.084], [2.187, 2.71, 9.865], [7.809, 4.987, 5.927], [5.275, 10.947, 0.473], [3.875, 4.874, 7.161], [4.576, 7.361, 3.394], [10.074, 10.394, 5.967], [6.44, 5.474, 8.07], [10.935, 4.468, 10.362], [0.548, 0.68, 9.784], [9.774, 4.32, 7.474], [1.869, 9.307, 10.143], [2.572, 1.771, 1.954], [5.092, 9.935, 6.944], [9.948, 8.867, 0.632], [2.687, 3.305, 4.934], [3.124, 2.239, 7.424], [2.957, 8.257, 7.634], [6.749, 4.894, 1.971], [8.027, 4.902, 9.916], [7.747, 8.551, 6.799], [1.09, 3.964, 2.49], [9.281, 0.594, 3.456], [9.392, 2.203, 5.765], [6.746, 2.757, 10.626], [2.16, 10.854, 7.123], [4.858, 3.298, 9.102], [0.391, 10.882, 1.33], [1.974, 7.576, 2.88], [7.274, 2.927, 7.822], [0.091, 6.898, 8.902], [3.08, 5.495, 9.637], [6.33, 7.597, 1.439], [3.334, 9.403, 1.467], [1.508, 6.583, 0.406], [8.598, 0.48, 0.752], [0.949, 1.158, 4.592], [10.203, 9.576, 8.937]], "Ti": [[2.373, 1.454, 5.788], [2.048, 1.142, 8.767], [1.187, 5.818, 9.762], [10.837, 3.457, 8.555], [8.574, 4.555, 2.691], [7.072, 6.235, 0.303], [7.812, 3.124, 6.052], [0.248, 9.866, 10.508], [3.19, 3.936, 8.534], [5.775, 3.906, 3.096], [9.579, 10.21, 2.041], [2.591, 3.277, 2.981], [3.785, 9.905, 10.772]]}}, "run_times": ["melt and quench on the learned potential PET-MAD-S 1.6 (with VASP's single points, to correct its pressure), 6 runs (99 atoms): 4,095 to 9,598 s each on 4 vCPUs (AMD EPYC, Intel Xeon).", "r²SCAN+rVV10 relaxation in VASP, 6 runs (99 atoms): 431 to 2,386 s each on 16 vCPUs (AMD EPYC, Intel Xeon).", "r²SCAN response to a field in VASP, 4 runs (99 atoms): 2,278 to 3,212 s each on 16 vCPUs (AMD EPYC).", "r²SCAN+rVV10 force constants in VASP, 4 runs (99 atoms): 881 to 1,585 s each on 16 vCPUs (AMD EPYC).", "r²SCAN+rVV10 elastic constants in VASP, 6 runs (99 atoms): 1,432 to 3,209 s each on 16 vCPUs (AMD EPYC, Intel Xeon).", "HSE06 levels in VASP, 4 runs (99 atoms): 334 to 577 s each on 16 vCPUs (AMD EPYC).", "r²SCAN optical spectrum in VASP, 4 runs (99 atoms): 948 to 1,152 s each on 16 vCPUs (AMD EPYC, Intel Xeon)."]}